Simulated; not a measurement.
{"formula": "Ta4AlB10", "space_group": "P6/mmm", "property": "optical response and colour of a metal", "method": {"name": "r²SCAN", "program": "dft", "known_error": "In our tests on 21 metals, its reflectance near 633 nm missed the measured one by 4 percentage points in the median, but by 19 to 28 in copper, TiN and AuAl₂, and in an earlier test by 38 in VN."}, "notes": ["The spectrum is that of independent particles, without local fields or spin–orbit coupling. The free electrons' damping isn't calculated, but taken as 0.1 eV. The transitions between bands are smeared by 0.1 eV, and their lifetimes, which would smooth peaks and dips, are left out.", "A reflectance is a flat surface's at normal incidence, and the colour is that of its mirror reflection in daylight. They and ε are means over polarisations. The film is free-standing and has that mean ε, and the sunlight is AM1.5G. The sphere is far smaller than the wavelength, and a value for a range is a mean over photon energy.", "The lowest plasmon is taken as the first energy at which ε₁ rises through zero with an ε₂ under 2, or under 5 if that zero is sharp."], "values": {"unscreened_plasma_energy_of_free_electrons_eV": 6.0, "least_unscreened_plasma_energy_over_polarisations_eV": 4.89, "polarisation_of_plasmon_and_onset": "across c", "lowest_plasmon_eV": null, "interband_onset_eV": null, "reflectance_percent": {"450 nm": 53, "550 nm": 60, "633 nm": 66, "650 nm": 66}, "permittivity_at_633_nm": {"ε1": -11, "ε2": 22}, "interband_ε2": {"0.5 eV": 85, "0.75 eV": 64, "1 eV": 48, "1.25 eV": 36, "1.5 eV": 27, "2 eV": 20, "3 eV": 13, "5 eV": 9.0}, "plasmonic_quality_−ε1/ε2_at_633_nm": 0.5, "colour_CIELAB": {"L*": 82, "a*": 3, "b*": 7, "C*": 7}, "sunlight_absorbed_by_an_opaque_piece_percent": 32, "daylight_through_a_10_nm_film_percent": 23, "width_of_hyperbolic_range_eV": 0.0, "absorption_of_a_small_sphere_in_water_um2_per_um3": {"400 to 700 nm": 16, "700 to 1350 nm": 3.6}, "mean_interband_ε2_from_800_to_2500_nm": 49}, "structure": {"cell": {"a": 3.053, "c": 16.772}, "sites": [["Ta", "2e", 0, 0, 0.2043], ["Ta", "2e", 0, 0, 0.4015], ["Al", "1a", 0, 0, 0], ["B", "2d", "1/3", "2/3", 0.5], ["B", "4h", "1/3", "2/3", 0.0966], ["B", "4h", "1/3", "2/3", 0.3013]], "relaxed_in": "r²SCAN", "starting_structure": "a calculated one, made by putting other elements into a structure from the Materials Project or the Crystallography Open Database and relaxing it with the learned potential PET-OMat"}, "ground_state": {"method": "r²SCAN", "program": "dft", "energy_above_hull_meV_per_atom": 93, "magnetic_order": "none"}, "notes_on_the_results": {"notes": ["The free electrons' plasma energy is 6.00 eV (6.5 across c and 4.9 along c). The plasmon is given for light polarised across c, where the crystal conducts best. That polarisation's ε₁ first rises through zero at 3.43 eV, but with an ε₂ of 10 that is too damped to count as a plasmon. That polarisation has no plasmon up to 23 eV.", "For light polarised across c, the ε₂ of the transitions between bands is already over 1 at 0.3 eV, the lowest energy that is looked at, so no onset is given.", "The absorption of a small sphere of it in water has no strong, clear peak between 0.5 and 5 eV, but rises to 43 μm² per μm³ by 5 eV. The sphere's plasmon needs ε₁ near −3.5 and a small ε₂.", "From 3.43 eV to 3.96 eV, ε₁ is negative for one polarisation and positive for another, and that is the widest of several such stretches. But to count as hyperbolic it has to be larger in size than ε₂ in both, and no such range is 0.05 eV wide. Within that stretch it comes nearest at 3.63 eV, where ε is 1.3 + 10i across c and −1.2 + 9.0i along c."]}, "run_times": {"this_property": ["r²SCAN single point with independent-particle optics (15 atoms, 588 k-points, 68 empty bands, k·p interpolation between the k-points): 21 min on 4 vCPUs (AMD EPYC)."]}}